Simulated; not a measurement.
{"formula": "FeCr2O4", "space_group": "Fd-3m", "property": "the elastic constants, and the bulk, shear and Young's moduli", "method": {"name": "small strains, starting from the crystal as relaxed in MS2", "program": "VASP 6.6.1", "run_in": "MS2", "as_run": ["VASP strained the relaxed crystal, in MS2."], "in_general": "The cell is strained slightly along each independent direction, its atoms are relaxed, and the elastic constants are read from the stresses, in the ground state's own method and magnetic order. The moduli are Hill's means for a dense polycrystal at 0 K. They say how a perfect crystal gives at first, and nothing of when it yields or breaks. Our DFT code, VASP or ABINIT gives the forces and stresses, and our own scripts fit the constants to them. Outside our DFT code they also relax the atoms, and they correct VASP's stress for its cutoff."}, "notes": ["VASP strained the relaxed crystal, in MS2."], "structure": {"origin_choice": 2, "cell": {"a": 8.351}, "sites": [["Fe", "8a", 0.125, 0.125, 0.125], ["Cr", "16d", 0.5, 0.5, 0.5], ["O", "32e", 0.2618, 0.2618, 0.2618]], "relaxed_in": "MS2", "starting_structure": "a measured one from the Crystallography Open Database"}, "values": {"bulk_modulus_in_GPa": 192, "shear_modulus_in_GPa": 61, "Young's_modulus_in_GPa": 165}, "notes_on_the_results": {"notes": ["Elastic constants in GPa (atoms relaxed under strains of about 1%, averaged over magnetic domains): C₁₁ = 250, C₁₂ = 163, C₄₄ = 76.5.", "A polycrystal, by Hill's mean: bulk modulus 192 GPa, shear modulus 61.0 GPa, Young's modulus 165 GPa, Poisson's ratio 0.36."]}, "run_times": {"this_calculation": ["The learned potential PET-OMat, finite-difference Hessian to precondition DFT's relaxation, 7 runs (28 atoms): 19 to 26 s each on 4 vCPUs (AMD EPYC), summing to 2.8 min.", "VASP, MS2 relaxation in a fixed cell for the elastic constants, 7 runs (28 atoms, 72 k-points, spin-polarised): from 26 min (3 steps) to 77 min (5 steps) on 32 vCPUs, summing to 7.1 h.", "Together these used 227 vCPU-hours."]}}